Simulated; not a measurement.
{"formula": "Cs4Mg3H10", "space_group": "Cmce", "property": "point defect", "of": {"defect": "K on Cs's site", "site": ["Cs", "8f", 0, 0.0464, 0.3609]}, "method": {"name": "r²SCAN supercell at one k-point, searched from several starting structures in PBEsol, corrected for its size, and set against HSE06's band edges", "program": "VASP 6.6.1, with our DFT code for the band edges and the permittivity, and pydefect 0.10.1 for the correction"}, "notes": ["The remaining notes are on the crystal's structure and ground state.", "The measured crystal that matches it was made under high pressure, and may be only metastable at normal pressure.", "The gap in r²SCAN is typically 20 to 30% too narrow, by our tests."], "caution": "Some of these results are doubtful; see the notes after them.", "structure": {"cell": {"a": 6.236, "b": 14.729, "c": 13.708}, "sites": [["Cs", "8f", 0, 0.0464, 0.3609], ["Cs", "8f", 0, 0.2459, 0.1056], ["Mg", "4a", 0, 0, 0], ["Mg", "8f", 0, 0.1168, 0.8441], ["H", "8e", 0.25, 0.3918, 0.25], ["H", "8f", 0, 0.0235, 0.1416], ["H", "8f", 0, 0.2553, 0.3535], ["H", "16g", 0.2056, 0.0945, 0.9603]], "relaxed_in": "r²SCAN", "starting_structure": "a measured one, of the deuterated compound, from the Crystallography Open Database"}, "values": {"host_band_gap_eV": 4.27, "stable_charges": [2, 0], "transition_levels": [{"charges": "+2/0", "above_valence_band_eV": 1.25, "below_conduction_band_eV": 3.02}], "formation_energy_with_fermi_level_at_valence_band_top_eV": {"+2": -2.33, "0": 0.17, "-1": 4.71}, "formation_energy_with_fermi_level_in_mid_gap_eV": 0.17, "growth_for_these_energies": {"chemical_potentials_from_elements_at_0_K_eV": {"K": -0.06, "Cs": 0.0}, "in_equilibrium_with": ["elemental Cs", "elemental Mg", "solid K₂MgH₄ from the Materials Project"]}}, "ground_state": {"method": "r²SCAN", "program": "our DFT code", "energy_above_hull_meV_per_atom": 0, "magnetic_order": "none"}, "notes_on_the_results": {"notes": ["Charges from +2 to −2 were calculated, in a supercell of 102 atoms whose images lie 11.9 Å apart. There, at one mean-value k-point, away from Γ, VASP relaxed 18 defect structures with PBEsol, and then, with r²SCAN, the best at each charge that the defect held. A relaxation stops, often at its first step in the second functional, once it is predicted to gain under 4 meV more in the first or 8 meV in the second, and that gain is counted. One that runs out of steps may have up to 50 meV left. The size correction (after Kumagai and Oba) uses a static permittivity of 7.1 to 9.8 by axis. Of two sites it is on the one that is lowest at a charge of 0, by 0.12 eV in PBEsol. Its other charges were started only there, and on another site its levels may differ.", "Aligned by the mean electrostatic potential, HSE06's valence-band top lies 0.42 eV below r²SCAN's, and its conduction-band bottom 0.11 eV above r²SCAN's, whose gap is 3.75 eV with the supercell's settings. Unless it is said below, a deep level stays put while those edges move, so its depth changes by that edge's shift.", "The level (+2/0) takes more than one electron at once (negative U), and there the charge +1 lies 0.76 eV higher with its hole self-trapped (and its self-interaction taken out). No negative state was found to be stable in the gap (though the crossing (0/−1) lies only 0.27 eV inside the conduction band).", "At a charge of 0, it has 10 H at 2.90 to 3.22 Å, where Cs had 10 H at 3.02 to 3.15 Å. At a charge of +2, it has 10 H at 2.76 to 3.27 Å, where Cs had 10 H at 3.02 to 3.15 Å, and lies 0.4 Å off the site, and one H atom has moved 2.5 Å off its site, and two H have formed a bond of 0.78 Å.", "By these energies the crystal can't form from H₂ at 1000 K and 1 bar (−0.71 eV for H), so the growth that needs the least of that gas is taken, whether or not it is the best.", "At a charge of +1 the hole is trapped on the sites of two H that were 2.93 Å apart and have joined into H₂, and its level is taken to move with the valence-band top. The orbital beside those two H is unlike the valence band's, so a better functional would move the two differently, and the energy is less certain than usual. Zero-point motion, which is large for H, is left out.", "These further numbers aren't settled. The distortion that traps the hole costs 2.93 eV, so that its light would peak at 0.84 eV.", "With the Fermi level at the valence-band top, the formation energy is −0.32 eV at a charge of +1. By these runs that charge is never stable.", "With the Fermi level less than 1.17 eV above the valence-band top its energy is below zero, so it would form until it had pushed the Fermi level back.", "At a charge of −1, where it isn't stable, the last carriers may be the band's own, which only so small a cell holds near the defect. An electron that might trap itself beside it wasn't sought. This K has no valence electron left to give once the defect's charge is 0, so at +2 the further holes are on the host's atoms. Only the nearest neighbours are listed, so longer bonds may be left out. HSE06 often makes so wide a gap too narrow, by a few tenths of an eV or, in the widest, by over 2 eV, so levels may lie further from one edge or both than is given, and one just inside the true gap may be missed. The edges' error also passes into the formation energies of charged states, and of those with a shallow or localised carrier."], "on_the_method": {"known_error": "This sort of defect wasn't checked systematically, but donors' levels deeper than 0.1 eV were 0.4 eV from measured ones on average, and anion vacancies' 0.6 eV; formation energies were 0.5 eV off for Schottky and Frenkel pairs, nearly all in halides, and a like calculation of neutral oxygen vacancies was 0.8 eV off."}}, "run_times": {"this_property": ["Our DFT code, r²SCAN single point (34 atoms, 16 k-points): 19 s on 4 vCPUs (Intel Xeon).", "Our DFT code, HSE06 single point with band energies (34 atoms, 12 k-points, bands at 2 k-points): 2.5 min on 16 vCPUs (AMD EPYC).", "Our DFT code, r²SCAN single point with band energies (34 atoms, 40 k-points, bands at 4 k-points): 7 s on 16 vCPUs (AMD EPYC).", "Our DFT code, r²SCAN DFPT Γ-point phonons, permittivity and Born charges with their ground state (34 atoms, 16 k-points, further k-points of its own for the field's response): 74 s on 16 vCPUs (AMD EPYC).", "pydefect, finite-size charge corrections, 33 runs: 2 to 7 s each on 4 vCPUs (AMD EPYC), summing to 94 s.", "Its runs, timed or not, include those on the perfect crystal, and any on an element, but not those behind its hull of competing phases."]}}